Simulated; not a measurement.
{"formula": "BaAgScSe2S", "space_group": "Cmcm", "property": "dielectric response", "method": {"name": "r²SCAN perturbation theory, at 0 K", "program": "dft", "known_error": "In our tests against measurements, in r²SCAN, electronic permittivities over 5, in transition metals' compounds, were typically 16% too high (12 crystals)."}, "notes": ["In our tests on crystals that have gaps under 1.5 eV and no Pb or Bi, the electronic permittivity was up to 40% off.", "The indices and the reflectance, at normal incidence, hold well below the gap and above the vibrations, and the polarisability is by Clausius and Mossotti's relation. A single permittivity is a mean over directions, and the single index and the reflectance follow from the mean electronic permittivity. The principal indices are listed lowest first, and the birefringence is their spread.", "Tensors have x along a and y in the plane of a and b, and a Born tensor is that of the atom at its site's listed position, with a row for each direction of the field.", "The listed frequencies are harmonic, at Γ and transverse, with each degenerate set given once. Stability away from Γ wasn't calculated.", "The remaining notes are on the crystal's structure and ground state.", "r²SCAN puts Cu's and Ag's filled d levels too high, so such a compound's gap is typically 0.6 to 1.1 eV too narrow, and can close."], "caution": "Some of these results are doubtful; see the notes after them.", "structure": {"cell": {"a": 4.128, "b": 13.906, "c": 10.249}, "sites": [["Ag", "4c", 0, 0.47, 0.25], ["Ba", "4c", 0, 0.7429, 0.25], ["Sc", "4a", 0, 0, 0], ["Se", "8f", 0, 0.3674, 0.0411], ["S", "4c", 0, 0.0711, 0.25]], "relaxed_in": "r²SCAN", "starting_structure": "a calculated one from the Open Quantum Materials Database"}, "values": {"static_permittivity": null, "electronic_permittivity": 7.22, "ionic_permittivity": null, "refractive_index": 2.69, "principal_refractive_indices": [2.546, 2.742, 2.767], "birefringence": 0.222, "reflectance_below_the_gap": 0.209, "electronic_polarisability_Å3_per_formula_unit": 23.7, "static_permittivity_tensor": null, "electronic_permittivity_tensor": [[7.66, 0, 0], [0, 6.48, 0], [0, 0, 7.52]], "born_charges_e": [{"site": "Ag", "mean": 0.46, "tensor": [[0.45, 0, 0], [0, 0.4, 0], [0, 0, 0.52]]}, {"site": "Ba", "mean": 2.96, "tensor": [[2.44, 0, 0], [0, 3.69, 0], [0, 0, 2.75]]}, {"site": "Sc", "mean": 3.97, "tensor": [[4.98, 0, 0], [0, 2.44, -0.03], [0, 0.14, 4.48]]}, {"site": "Se", "mean": -2.45, "tensor": [[-2.92, 0, 0], [0, -2.29, 0.14], [0, 0.26, -2.15]]}, {"site": "S", "mean": -2.48, "tensor": [[-2.03, 0, 0], [0, -1.95, 0], [0, 0, -3.46]]}], "infrared_active_frequencies_cm-1": [30, 59, 81, 86, 88, 90, 99, 124, 130, 153, 193, 213, 222, 222, 256, 282], "permittivity_that_each_adds": null, "other_optical_frequencies_cm-1": [50, 59, 64, 67, 69, 89, 93, 103, 109, 127, 127, 147, 184, 194, 215, 248, 280], "highest_polar_longitudinal_frequency_cm-1": 304}, "ground_state": {"method": "r²SCAN", "program": "dft", "energy_above_hull_meV_per_atom": 35, "magnetic_order": "none"}, "notes_on_the_results": {"notes": ["The static permittivity is too unsure to count as a result. It rests on a polar vibration so soft, at 30 cm⁻¹, that a small error in the forces would change it by more than a fifth. As calculated, the static permittivity would be 25.5 along a, 15.2 along b and 152 along c, with a mean of 64.2. The polar vibrations' mean frequency, weighted by what each adds and taken over inverse squares, is only roughly 35 cm⁻¹.", "The lowest optical vibration's kinetic energy is 45% Sc and 33% Se, and the highest one's 89% S.", "The structure's symmetry forbids piezoelectricity."]}, "run_times": {"this_property": ["r²SCAN DFPT Γ-point phonons, permittivity and Born charges with their ground state (12 atoms, 81 k-points, further k-points of its own for the field's response): 83 s on 16 vCPUs (AMD EPYC).", "r²SCAN DFPT Γ-point phonons with their ground state (12 atoms, 270 k-points): 90 s on 16 vCPUs (AMD EPYC).", "Together these used 46 vCPU-minutes."]}}